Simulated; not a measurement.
{"formula": "CrP3O9", "space_group": "C2/c", "property": "orbital make-up of the electronic states", "method": {"name": "r²SCAN+U (U = 1 eV on Cr), with Löwdin's projections of the states", "program": "our DFT code", "known_error": "In our tests on eleven compounds of Cr to Ni, VASP's U, which acts on other orbitals than our DFT code's, gave the d states 1 to 9 points more of the valence edge, in one made the lowest empty state another band's, and moved the d states' centre up by up to 0.4 eV and the anion's p down by up to 0.6 in the five where those were compared, while another choice of orbitals often changes a share by 10 to 60% of itself."}, "notes": ["Our DFT code projects the states on free atoms' orbitals, made orthogonal by Löwdin's method, and our own script averages over energy, so counts and shares are approximate.", "A shell's centre is the mean energy of the middle 80% of its filled states, over all its element's atoms, and its marks are the means around their 10% and 90% points. Its count includes its share of the bonds, so a formally empty shell has one too.", "Energies are from the valence-band top, and states are counted down to −12 eV. A shell may have gaps between its marks, so its centre is a mean and needn't be a level. Weight in a distant band can pull a mark far out, and the centre too.", "The U lowers the filled states of the shell that it acts on and raises the empty ones, so these figures depend on its size.", "The shares of the highest filled and the lowest empty state are means over any states that are degenerate with them. Those within 0.3 eV can differ, since a flatter band nearby can outweigh that state.", "The rest of the states lies in shells that aren't named, such as most elements' outer s, or in no orbital, as between the atoms. Most metals' empty p shells aren't projected on, so their neighbours' counts and shares take in part of that weight.", "The remaining notes are on the crystal's structure and ground state.", "In our tests on oxides, the gap in r²SCAN with a U missed measured ones by 0.5 eV on average, and was about as often too wide as too narrow.", "r²SCAN+U can choose the wrong magnetic order, or give one to a crystal that really has none."], "caution": "Some of these results are doubtful; see the notes after them.", "values": {"filled_shells": {"Cr 3d": {"electrons_per_atom": 4.0, "centre_eV": -2.1, "lower_mark_eV": -6.0, "upper_mark_eV": -0.1}, "P 3p": {"electrons_per_atom": 1.0, "centre_eV": -6.39, "lower_mark_eV": -10.5, "upper_mark_eV": -2.5}, "O 2p": {"electrons_per_atom": 4.9, "centre_eV": -3.76, "lower_mark_eV": -7.6, "upper_mark_eV": -1.3}}, "shares_within_0.3_eV_of_the_valence_band_top_percent": {"Cr 3d": 56, "O 2p": 38, "P 3p": 2, "the rest": 4}, "shares_within_0.3_eV_of_the_conduction_band_bottom_percent": {"Cr 3d": 69, "O 2p": 15, "P 3p": 2, "the rest": 14}, "shares_of_the_highest_filled_state_percent": {"Cr 3d": 53, "O 2p": 43, "P 3p": 1, "the rest": 3}, "shares_of_the_lowest_empty_state_percent": {"Cr 3d": 69, "O 2p": 14, "P 3p": 3, "the rest": 15}}, "structure": {"cell": {"a": 13.074, "b": 6.457, "c": 9.355, "beta": 126.18}, "sites": [["Cr", "4c", 0.25, 0.25, 0], ["P", "4e", 0, 0.4553, 0.25], ["P", "8f", 0.1145, 0.0952, 0.1791], ["O", "4a", 0, 0, 0], ["O", "8f", 0.0571, 0.311, 0.1775], ["O", "8f", 0.1025, 0.4271, 0.9074], ["O", "8f", 0.1403, 0.0288, 0.8314], ["O", "8f", 0.2236, 0.1321, 0.1709]], "relaxed_in": "r²SCAN+U (U = 1 eV on Cr)", "starting_structure": "a calculated one from the Materials Project"}, "ground_state": {"method": "r²SCAN+U", "program": "our DFT code", "energy_above_hull_meV_per_atom": 11, "magnetic_order": "antiferromagnetic"}, "notes_on_the_results": {"notes": ["What a shell has below the lowest energy that is counted, as in the 2s bands of N, O and F, is left out, so its count can be short. That limit may run through a band here, so the marks and centres of P 3p may depend on it.", "The remaining notes are on the crystal's structure and ground state.", "The crystal lies 11 meV per atom above another structure of this formula, a measured one (COD 2106239) in space group P2_1/c."]}, "run_times": {"this_property": ["Our DFT code, r²SCAN+U single point with density of states (52 atoms, 36 k-points, 324-point k-mesh for the density of states, spin-polarised): 2.5 min on 16 vCPUs (AMD EPYC)."]}}